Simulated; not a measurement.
{"formula": "SrIn2Se4", "space_group": "Fddd", "property": "point defect", "of": {"defect": "In on Sr's site", "site": ["Sr", "16f", 0.125, 0.3722, 0.125]}, "method": {"name": "HSE06 supercell at one k-point, with the atoms held where r²SCAN+rVV10 left them after a search in PBEsol, and corrected for its size", "program": "VASP 6.6.1, with our DFT code for the band gap and the permittivities, and pydefect 0.10.1 for the correction", "known_error": "This sort of defect wasn't checked systematically, but donors' levels deeper than 0.1 eV were 0.3 eV from measured ones on average, and anion vacancies' 0.5 eV."}, "notes": ["Charges from +1 to −1 were calculated, in a supercell of 56 atoms whose images lie 12.9 Å apart. There, at one mean-value k-point, away from Γ, VASP relaxed 14 defect structures with PBEsol, and then, with r²SCAN+rVV10, the best at each charge that the defect held. A relaxation stops, often at its first step in the second functional, once it is predicted to gain under 4 meV more in the first or 8 meV in the second, and that gain is counted. One that runs out of steps may have up to 50 meV left. The size correction (after Kumagai and Oba) uses a static permittivity of 8.7 to 11.7 by axis. Of three sites it is on the one that is lowest at a charge of +1, by 0.02 and 0.10 eV in PBEsol. Its other charges were started only there, and on another site its levels may differ.", "Only the nearest neighbours are listed, so longer bonds may be left out.", "The remaining notes are on the crystal's structure and ground state.", "The gap in r²SCAN+rVV10 is typically 20 to 30% too narrow, by our tests."], "caution": "Some of these results are doubtful; see the notes after them.", "structure": {"origin_choice": 2, "cell": {"a": 13.551, "b": 21.907, "c": 21.977}, "sites": [["Sr", "8a", 0.125, 0.125, 0.125], ["Sr", "8b", 0.125, 0.125, 0.625], ["Sr", "16f", 0.125, 0.3722, 0.125], ["In", "32h", 0.0883, 0.0001, 0.9458], ["In", "32h", 0.1248, 0.2506, 0.4888], ["Se", "32h", 0.0014, 0.0901, 0.4999], ["Se", "32h", 0.0012, 0.3409, 0.2498], ["Se", "32h", 0.0094, 0.0014, 0.1577], ["Se", "32h", 0.0178, 0.2514, 0.5889]], "relaxed_in": "r²SCAN+rVV10", "starting_structure": "a calculated one from the Materials Project"}, "values": {"host_band_gap_eV": 2.55, "stable_charges": [1, 0, -1], "further_charges_may_be_stable": true, "transition_levels": [{"charges": "+1/0", "above_valence_band_eV": 0.92, "below_conduction_band_eV": 1.64}, {"charges": "0/-1", "above_valence_band_eV": 1.25, "below_conduction_band_eV": 1.31}]}, "ground_state": {"method": "r²SCAN+rVV10", "program": "our DFT code", "energy_above_hull_meV_per_atom": 0, "magnetic_order": "none"}, "notes_on_the_results": {"notes": ["VASP then ran HSE06 on three of the defect's structures and on the perfect cell, with the atoms held. Those are the states that were stable in r²SCAN or might become so, and the hybrid hasn't tested any other charge. The valence-band top is the perfect cell's highest level, moved by r²SCAN's step from its k-point to the true top, and the gap of 2.6 eV is HSE06's by our DFT code.", "As the Fermi level rises through the gap, the defect's charge seems to go from +1 to 0, then −1. (+1/0) lies 0.92 eV above the valence-band top and 1.64 eV below the conduction-band bottom. (0/−1) lies 1.25 eV above the valence-band top and 1.31 eV below the conduction-band bottom.", "Counting from the valence-band top, the study from r²SCAN+rVV10's energies, in the same gap, has (+1/0) at 0.91 eV; (0/−1) at 1.29 eV.", "At a charge of +1, it has 7 Se at 2.84 to 3.29 Å, where Sr had 8 Se at 3.21 to 3.34 Å (of which 1 Se is now 3.93 Å away), and lies 0.5 Å off the site. At a charge of 0, with one unpaired electron and 48% of the atoms' spin on one In, it has 7 Se at 2.99 to 3.55 Å, where Sr had 8 Se at 3.21 to 3.34 Å (of which 1 Se is now 3.75 Å away), and lies 0.4 Å off the site. At a charge of −1, it has 8 Se at 3.22 to 3.42 Å, where Sr had 8 Se at 3.21 to 3.34 Å.", "The study in r²SCAN has these doubts, which the hybrid hasn't tested. A separate search, for the crystal's doping limits, found this defect lower, with a formation energy at the valence-band top of −0.01 eV at a charge of +1, though perhaps on another site. So a stable charge or a level may be missing or wrong here.", "HSE06 often makes so wide a gap too narrow, by a few tenths of an eV or, in the widest, by over 2 eV, so levels may lie further from one edge or both than is given, and one just inside the true gap may be missed."]}, "run_times": {"this_property": ["Our DFT code, r²SCAN single point, 2 runs (56 atoms): 53 s (2×2×2 k-mesh) and 74 s (3×3×3 k-mesh) on 4 vCPUs (Intel Xeon 6975P-C).", "Our DFT code, r²SCAN single point with band energies, 3 runs (56 atoms): from 82 s (3×3×3 k-mesh, bands at 4 k-points) to 6.0 min (2×2×2 k-mesh, bands at 12 k-points) on 4 vCPUs, summing to 11 min.", "Our DFT code, HSE06 single point with band energies (56 atoms, 4 k-points, bands at 2 k-points): 10 min on 32 vCPUs (AMD EPYC).", "Our DFT code, r²SCAN DFPT Γ-point phonons, permittivity and Born charges with their ground state (56 atoms, 16 k-points, further k-points of its own for the field's response): 14 min on 16 vCPUs (AMD EPYC).", "pydefect, finite-size charge corrections, 14 runs: 2 to 3 s each on 4 vCPUs (Intel Xeon), summing to 30 s.", "Its runs, timed or not, include those on the perfect crystal, and the semilocal search for the defect's structures."]}}